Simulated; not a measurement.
{"title": "SiCl₂* → SiCl* + Cl*, bridging neighbouring atoms of two dimers in one row (Ge and Ge) on Ge(001)-2×1", "sort": "decomposition of an adsorbed fragment", "process": "epitaxy on Ge from the vapour, or its doping, pretreatment or contamination", "equation": "SiCl₂* → SiCl* + Cl*", "surface": "Ge(001)-2×1: rows of dimers, eight to a cell. It is clean but for the reacting site. The site is neighbouring atoms of two dimers in one row (Ge and Ge), which the group bridges. In the equation, * marks a group on the surface.", "series": [{"series": "decomposition of an adsorbed fragment, as the reaction changes (crystal: Ge; face: (001)-2×1; cover of the other sites: none; bridging neighbouring atoms of two dimers in one row (Ge and Ge))", "what_changes": "the reaction", "here": "SiCl₂* → SiCl* + Cl*"}, {"series": "decomposition of an adsorbed fragment, as the crystal changes (reaction: SiCl₂* → SiCl* + Cl*; face: (001)-2×1; cover of the other sites: none; site: neighbouring atoms of two dimers in one row, bridged)", "what_changes": "the crystal", "here": "Ge, bridging neighbouring atoms of two dimers in one row (Ge and Ge)"}, {"series": "decomposition of an adsorbed fragment, as the site changes (reaction: SiCl₂* → SiCl* + Cl*; crystal: Ge; face: (001)-2×1; cover of the other sites: none)", "what_changes": "the site", "here": "bridging neighbouring atoms of two dimers in one row (Ge and Ge)"}], "method": {"slab": "The slab has 7 atomic layers, and was built at the bulk's r²SCAN+rVV10 lattice constants. Its lowest two layers are held, as is the underside's ending of H. The top's reconstruction and cover were chosen, and weren't tested against others. For this record DFT relaxed all but the 64 held atoms of the slab's 147 (Ge₁₁₂SiH₃₂Cl₂), in a periodic cell of 16.00 by 16.00 Å at 90° (2.56 nm²) that is 25 Å high.", "dft": "Plane-wave PAW DFT in our DFT code, with a cutoff of 510 eV (around which the plane waves fade out), the single k-point (0.25, 0.25), Gaussian smearing of 0.02 eV and a dipole correction. Structures were converged on r²SCAN+rVV10's own forces, to 0.03 eV/Å unless a doubt says otherwise, by our optimiser, in which a learned potential only chooses the next point. Each energy is then a single point with a search for lower electronic states, magnetic ones included. The values in HSE06-D3(BJ), rev-vdW-DF2 and RPBE are such single points on r²SCAN+rVV10's structures, and not those methods' own minima or saddles. RPBE has no dispersion term, so can put a state that dispersion binds, as it does a large adsorbed molecule, far too high.", "search": "Paths were searched with the potential PET-MAD (PET-MAD-S 1.6, learned from r²SCAN without spin), with D3(BJ) added. From 4 choices of reacting atoms it relaxed 99 poses with the bonds half made, tried to climb from 5 of them to saddles, and drove the bonds from 10 other starts, and found 15 paths, repeats included. The choices were of these sorts: the group's Cl moves to a surface Ge atom that is bonded to its site; the group's Cl moves to a surface Ge atom that is three or more bonds from its site. 4 of the lowest paths were then tried in DFT. The record gives one that runs downhill from the gas if there is one, and otherwise the lowest, preferring those without side reactions. Each saddle has a negative curvature in DFT, and was followed down on both sides. A lower path, or another reaction altogether, may exist.", "zero_point_terms": "They are harmonic, from the vibrations of 8 atoms at and around the reacting bonds, with all the others held. Each is for r²SCAN+rVV10's own states, and needn't suit a method whose value is between others.", "warnings": "The optimiser's points go through the program's interface for dynamics, which can warn of a trajectory's energy whenever the search jumps to an unrelated structure. A real change of electronic state at a given structure shows against its single point, and is then listed as a doubt."}, "known_errors": ["This sort of step missed our check against measurements. Against a barrier that we estimated from the measured lifetime of SiH₃ on Si(001) and an assumed prefactor, with zero-point terms added and the lowest of our mechanisms, r²SCAN+rVV10 was 0.34 eV too low (36% of its size). On the same structures the error was 0.34 eV (37%) in HSE06-D3(BJ), 0.53 eV (56%) in rev-vdW-DF2, 0.40 eV (43%) in RPBE.", "In 94 random steps of this kind, a second search with two to four times the tries found a path more than 0.1 eV lower, or one with no barrier, in 6, where barriers averaged 1.0 eV. Six slower ones hadn't ended, and neither search can find a mechanism that wasn't among its routes.", "On our structures, mostly of non-metals, VASP's single points repeated 133 of r²SCAN+rVV10's barriers to 0.008 eV on average (1% of their mean size), and 159 reaction energies to 0.012 eV (1%). A finer k-mesh moved such values by under 0.01 eV on average (under 1%), and by 0.17 eV at most.", "Energies are electronic ones, extrapolated to no smearing, with no zero-point, thermal or entropy terms and no spin–orbit coupling. They hold for this slab and coverage, and the slab's size wasn't varied for this case."], "reacting_bonds": {"site_and_mechanism": "the group's Cl moves to a surface Ge atom that is bonded to its site", "bonds_to_form": ["Cl147–Ge16"], "bonds_to_break": ["Si145–Cl147"]}, "outcome": "One saddle was found on the path.", "values": [{"quantity": "barrier", "definition": "The energy of the saddle less that of the surface before the step.", "eV": {"r²SCAN+rVV10": 0.67, "HSE06-D3(BJ)": 0.69, "rev-vdW-DF2": 0.58, "RPBE": 0.6}, "agreement": "The slab's 3 methods with dispersion span 0.11 eV, or 16% of r²SCAN+rVV10's value.", "zero_point_term_to_add_eV": {"r²SCAN+rVV10": -0.02}}, {"quantity": "reverse barrier", "definition": "The energy of the saddle less that of the path's end.", "eV": {"r²SCAN+rVV10": 0.65, "HSE06-D3(BJ)": 0.67, "rev-vdW-DF2": 0.54, "RPBE": 0.45}, "agreement": "The slab's 3 methods with dispersion span 0.13 eV, or 20% of r²SCAN+rVV10's value.", "zero_point_term_to_add_eV": {"r²SCAN+rVV10": -0.01}}, {"quantity": "reaction energy", "definition": "The energy of the path's end less that of the surface before the step. It's negative where the step releases energy. The product is the minimum in which this path ends, and may not be the lowest.", "eV": {"r²SCAN+rVV10": 0.02, "HSE06-D3(BJ)": 0.02, "rev-vdW-DF2": 0.04, "RPBE": 0.15}, "agreement": "The slab's 3 methods with dispersion agree on the sign, and span 0.02 eV.", "zero_point_term_to_add_eV": {"r²SCAN+rVV10": -0.01}}], "rate_constants": {"about": "log₁₀ of rates in s⁻¹ over one saddle at one site, by harmonic transition-state theory. Each takes its method's energies, and r²SCAN+rVV10's quantum vibrations of the atoms that the zero-point terms cover, with those under 50 cm⁻¹ raised to that. The spread is that of the methods with dispersion. It isn't the whole error, since tunnelling, other paths, anharmonic motion and the other atoms' entropy are left out. None is given where a barrier is too low for the theory, or from a molecule that the method binds by under 3kT. They haven't been checked against measurements, and aren't rates of growth or etching.", "tables": [{"of": "From the surface before the step over the saddle.", "rates": [{"celsius": 300, "log10_per_second": {"r²SCAN+rVV10": 6.8, "HSE06-D3(BJ)": 6.6, "rev-vdW-DF2": 7.6, "RPBE": 7.4}, "spread_in_decades": 1.0}, {"celsius": 400, "log10_per_second": {"r²SCAN+rVV10": 7.7, "HSE06-D3(BJ)": 7.5, "rev-vdW-DF2": 8.3, "RPBE": 8.2}, "spread_in_decades": 0.8}, {"celsius": 500, "log10_per_second": {"r²SCAN+rVV10": 8.3, "HSE06-D3(BJ)": 8.2, "rev-vdW-DF2": 8.9, "RPBE": 8.8}, "spread_in_decades": 0.7}]}, {"of": "Backwards from the path's end over the saddle.", "rates": [{"celsius": 300, "log10_per_second": {"r²SCAN+rVV10": 6.8, "HSE06-D3(BJ)": 6.6, "rev-vdW-DF2": 7.7, "RPBE": 8.5}, "spread_in_decades": 1.1}, {"celsius": 400, "log10_per_second": {"r²SCAN+rVV10": 7.6, "HSE06-D3(BJ)": 7.5, "rev-vdW-DF2": 8.4, "RPBE": 9.1}, "spread_in_decades": 0.9}, {"celsius": 500, "log10_per_second": {"r²SCAN+rVV10": 8.2, "HSE06-D3(BJ)": 8.1, "rev-vdW-DF2": 9.0, "RPBE": 9.6}, "spread_in_decades": 0.9}]}]}, "notes": ["A separate search over sites and conformers found no product of this equation alone that lies more than 0.05 eV below this path's."], "states": {"about": "All of these are r²SCAN+rVV10's, unless a key names another method. An atom's number is its place in the cell, and a bonded neighbour is any atom within about 1.3 times the sum of the covalent radii, which at a saddle can be a mere contact. Energies count from the surface before the step, with any arriving gas far away. An imaginary wavenumber is from DFT's curvature along a direction that the optimiser's model gave, so its size is a lower limit. Bader's charges are left out where their basins were doubtful, and on a slab with covalent bonds between like atoms, where their signs can mislead. Löwdin's are on another scale, and are too positive by the electrons that their orbitals miss, as their mean shows. A slab's gap and edges are those of the whole thin slab at its k-points, surface states and underside included, so they aren't the material's own. Those points omit Γ, so they can overstate even the slab's gap, and serve only to compare states. The dipole is the whole cell's, and is positive where its positive end is on top.", "in_order": [{"state": "the surface before the step", "is": "a minimum", "energy_eV": 0.0, "lengths_Å": {"Cl147–Ge16": 4.84, "Si145–Cl147": 2.06}, "bonded_neighbours_Å": {"Ge16": "Ge28 2.42, Ge32 2.43, Ge15 2.49", "Si145": "Cl147 2.06, Cl146 2.08, Ge11 2.46, Ge15 2.47", "Cl147": "Si145 2.06"}, "loewdin_charges_e": {"Ge16": 0.2, "Si145": 0.71, "Cl147": -0.22, "mean of all atoms": 0.03}, "gap_eV": {"r²SCAN+rVV10": 0.74, "HSE06-D3(BJ)": 1.08}, "band_edges_from_the_vacuum_eV": {"r²SCAN+rVV10": {"highest_filled": -5.26, "lowest_empty": -4.52}, "HSE06-D3(BJ)": {"highest_filled": -5.37, "lowest_empty": -4.29}}, "dipole_e_Å": -0.29}, {"state": "the path's start", "is": "a minimum", "energy_eV": 0.0, "lengths_Å": {"Cl147–Ge16": 4.84, "Si145–Cl147": 2.06}}, {"state": "the saddle", "is": "a saddle", "energy_eV": 0.67, "lengths_Å": {"Cl147–Ge16": 2.33, "Si145–Cl147": 2.84}, "angles_deg": {"Si145–Cl147–Ge16": 84}, "imaginary_wavenumber_per_cm": 102, "bonded_neighbours_Å": {"Ge16": "Cl147 2.33, Ge28 2.45, Ge32 2.49, Ge15 2.49", "Si145": "Cl146 2.06, Ge15 2.41, Ge11 2.53", "Cl147": "Ge16 2.33"}, "loewdin_charges_e": {"Ge16": 0.26, "Si145": 0.59, "Cl147": -0.24, "mean of all atoms": 0.03}, "gap_eV": {"r²SCAN+rVV10": 0.78, "HSE06-D3(BJ)": 1.13}, "dipole_e_Å": -0.23}, {"state": "the path's end", "is": "a minimum", "energy_eV": 0.02, "lengths_Å": {"Cl147–Ge16": 2.2, "Si145–Cl147": 4.46}, "bonded_neighbours_Å": {"Ge16": "Cl147 2.20, Ge28 2.45, Ge32 2.46, Ge15 2.51", "Si145": "Cl146 2.08, Ge15 2.41, Ge11 2.45, Ge27 2.68", "Cl147": "Ge16 2.20"}, "loewdin_charges_e": {"Ge16": 0.31, "Si145": 0.45, "Cl147": -0.27, "mean of all atoms": 0.03}, "gap_eV": {"r²SCAN+rVV10": 0.78, "HSE06-D3(BJ)": 1.14}, "dipole_e_Å": -0.32}]}, "structures": {"about": "Positions in Å of the reacting groups and the atoms that hold them, with the vacuum along +z. The slab is periodic in its plane, so two bonded atoms may be printed a cell apart. The minima and saddles are r²SCAN+rVV10's.", "the path's start": "Ge11 8.86 8.22 15.34; Ge15 8.73 11.79 15.31; Ge16 11.17 11.96 14.86; Ge27 8.16 9.97 13.76; Ge28 11.94 9.81 14.05; Ge32 11.91 14.16 14.13; Si145 8.17 9.98 16.91; Cl146 6.12 10.12 17.18; Cl147 9.04 10.07 18.78", "the saddle": "Ge11 8.99 8.22 15.29; Ge15 8.71 11.90 15.10; Ge16 11.21 11.90 15.11; Ge27 8.13 9.96 13.76; Ge28 11.93 9.82 14.04; Ge32 11.88 14.12 14.20; Si145 8.68 10.20 16.82; Cl146 7.62 10.36 18.58; Cl147 11.21 11.38 17.38", "the path's end": "Ge11 8.96 8.09 15.22; Ge15 8.89 11.92 15.25; Ge16 11.41 11.97 15.17; Ge27 8.16 10.00 13.80; Ge28 11.98 9.83 14.10; Ge32 11.90 14.14 14.12; Si145 8.10 10.01 16.48; Cl146 6.07 10.15 16.91; Cl147 12.04 11.95 17.27"}, "run_times": ["relaxations with the learned potential PET-MAD and D3(BJ) (147 atoms): 39 s on 8 vCPUs (AMD EPYC).", "r²SCAN+rVV10 relaxation in our DFT code, with the learned potential PET-MAD choosing the steps, 14 runs (147 to 149 atoms): 101 to 5,432 s each on 16 vCPUs (AMD EPYC, Intel Xeon).", "r²SCAN+rVV10 single point in our DFT code, with a search for lower electronic states, 11 runs (147 atoms): 194 to 720 s each on 16 vCPUs (AMD EPYC, Intel Xeon).", "search for the step's paths with the learned potential PET-MAD and D3(BJ) (147 atoms): 730 s on 16 vCPUs (AMD EPYC).", "r²SCAN+rVV10 search for saddles and their ends in our DFT code, with the learned potential PET-MAD choosing the steps (147 atoms): 2,073 s on 16 vCPUs (AMD EPYC).", "rev-vdW-DF2 single point in our DFT code, with a search for lower electronic states (147 atoms): 196 s on 16 vCPUs (AMD EPYC).", "RPBE single point in our DFT code, with a search for lower electronic states (147 atoms): 300 s on 16 vCPUs (Intel Xeon).", "a run of our DFT code that needed more memory, 2 runs (147 atoms): 863 to 1,237 s each on 16 vCPUs (Intel Xeon).", "HSE06-D3(BJ) single point in our DFT code, with a search for lower electronic states (147 atoms): 1,492 s on 32 vCPUs (Intel Xeon).", "rev-vdW-DF2 single points on 2 structures in our DFT code, with a search for lower electronic states (147 atoms): 882 s on 16 vCPUs (AMD EPYC 9755).", "RPBE single points on 2 structures in our DFT code, with a search for lower electronic states (147 atoms): 360 s on 16 vCPUs (Intel Xeon).", "HSE06-D3(BJ) single points on 2 structures in our DFT code, with a search for lower electronic states (147 atoms): 2,243 s on 32 vCPUs (Intel Xeon).", "r²SCAN+rVV10 force constants by finite differences in our DFT code, 3 runs (147 atoms): 1,890 to 2,979 s each on 16 vCPUs (AMD EPYC 9755, Intel Xeon).", "search for the lowest product with the learned potential PET-MAD and D3(BJ) (147 atoms): 510 s on 16 vCPUs (AMD EPYC)."]}